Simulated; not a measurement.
{"formula": "Bi2S6O21", "space_group": "P-1", "property": "point defect", "of": {"defect": "C on O's site", "site": ["O", "2i", 0.2681, 0.7153, 0.4406]}, "method": {"name": "r²SCAN+rVV10 supercell at one k-point, searched from several starting structures in PBEsol, corrected for its size, and set against HSE06's band edges", "program": "VASP 6.6.1, with our DFT code for the band edges and the permittivity, and pydefect 0.10.1 for the correction", "known_error": "Twenty-four acceptors' levels were 0.26 eV from measured ones on average, and mostly too deep; formation energies were 0.5 eV off for Schottky and Frenkel pairs, nearly all in halides, and a like calculation of neutral oxygen vacancies was 0.8 eV off."}, "notes": ["Only the nearest neighbours are listed, so longer bonds may be left out.", "The remaining notes are on the crystal's structure and ground state.", "A crystal with this formula and space group has been made, but this one began from another, predicted structure, and needn't have the same arrangement of atoms.", "Without spin–orbit coupling, a wide gap in r²SCAN+rVV10 of an oxide of Bi is typically within about 10% of the measured edge of absorption.", "With spin–orbit coupling a gap in r²SCAN+rVV10 is usually too narrow, so it needn't be nearer the real one than the gap without."], "caution": "Some of these results are doubtful; see the notes after them.", "structure": {"cell": {"a": 6.54, "b": 10.185, "c": 11.474, "alpha": 91.13, "beta": 97.35, "gamma": 94.39}, "sites": [["Bi", "2i", 0.0906, 0.0944, 0.2668], ["Bi", "2i", 0.3416, 0.4136, 0.7239], ["S", "2i", 0.0838, 0.8098, 0.4493], ["S", "2i", 0.1296, 0.446, 0.2349], ["S", "2i", 0.1658, 0.1698, 0.9296], ["S", "2i", 0.2218, 0.6736, 0.9089], ["S", "2i", 0.4247, 0.0672, 0.7746], ["S", "2i", 0.4673, 0.702, 0.5419], ["O", "2i", 0.0169, 0.5118, 0.6894], ["O", "2i", -0.0118, 0.0975, 0.8615], ["O", "2i", 0.0052, 0.4216, 0.1068], ["O", "2i", 0.029, 0.7978, 0.5672], ["O", "2i", 0.0706, 0.2474, 0.6423], ["O", "2i", 0.166, 0.9414, 0.4234], ["O", "2i", 0.1878, 0.7776, 0.8245], ["O", "2i", 0.1698, 0.165, 0.0545], ["O", "2i", 0.2127, 0.3225, 0.2698], ["O", "2i", 0.2107, 0.302, 0.8885], ["O", "2i", 0.2477, 0.7121, 0.0296], ["O", "2i", 0.2681, 0.7153, 0.4406], ["O", "2i", 0.2396, 0.0076, 0.7032], ["O", "2i", 0.2905, 0.5474, 0.2191], ["O", "2i", 0.3686, 0.5831, 0.8756], ["O", "2i", 0.381, 0.6272, 0.6325], ["O", "2i", 0.4115, 0.0191, 0.2044], ["O", "2i", 0.364, 0.0869, 0.9072], ["O", "2i", 0.4058, 0.3741, 0.5253], ["O", "2i", 0.4472, 0.1668, 0.4233], ["O", "2i", 0.5107, 0.803, 0.2637]], "relaxed_in": "r²SCAN+rVV10", "starting_structure": "a calculated one from the Alexandria database"}, "values": {"stable_charges": null, "transition_levels": null, "formation_energy_with_fermi_level_at_valence_band_top_eV": null, "formation_energy_with_fermi_level_in_mid_gap_eV": null}, "ground_state": {"method": "r²SCAN+rVV10", "program": "our DFT code", "energy_above_hull_meV_per_atom": 0, "magnetic_order": "none"}, "notes_on_the_results": {"notes": ["Charges from +2 to −2 were calculated, in a supercell of 116 atoms whose images lie 11.7 Å apart. There, at one mean-value k-point, away from Γ, VASP relaxed 19 defect structures with PBEsol, and then, with r²SCAN+rVV10, the best at each charge that the defect held. A relaxation stops, often at its first step in the second functional, once it is predicted to gain under 4 meV more in the first or 8 meV in the second, and that gain is counted. One that runs out of steps may have up to 50 meV left. The size correction (after Kumagai and Oba) uses a static permittivity of 10.0 to 16.1 by axis. Of three sites it is on the one that is lowest at a charge of −2, by 1.81 and 1.98 eV in PBEsol. Its other charges were started only there, and on another site its levels may differ. Of the 21 sites that O has, only three were calculated.", "The band edges are HSE06's, by our DFT code, 6.0 eV apart. Aligned by the mean electrostatic potential, HSE06's valence-band top lies 0.75 eV below r²SCAN+rVV10's, and its conduction-band bottom 0.34 eV above r²SCAN+rVV10's, whose gap is 4.92 eV with the supercell's settings. These values leave out spin–orbit coupling, which narrows the ground state's gap by 1.12 eV. Unless it is said below, a deep level stays put while those edges move, so its depth changes by that edge's shift.", "The defect's levels aren't settled, since at a charge of +2 a run didn't finish or didn't settle.", "The study goes on without counting those runs of the defect, so none of the numbers below is settled. As the Fermi level rises through the gap, the defect's charge goes from +2 to 0, then −2. (+2/0) lies 2.15 eV above the valence-band top and 3.87 eV below the conduction-band bottom. It takes more than one electron at once (negative U), and there the charge +1 lies 0.20 eV higher. (0/−2) lies 3.87 eV above the valence-band top and 2.15 eV below the conduction-band bottom. It takes more than one electron at once (negative U), and there the charge −1 lies 0.70 eV higher.", "At a charge of −2, it has 2 S at 1.66 to 1.70 Å and 1 Bi at 2.34 Å, where O had 2 S at 1.61 to 1.65 Å, and lies 0.4 Å off the site, and one Bi atom has moved 1.0 Å towards the defect's site. At a charge of 0, it has 1 O at 1.19 Å and 1 S at 1.80 Å, where O had 2 S at 1.61 to 1.65 Å (of which 1 S is now 1.86 Å away), and lies 0.4 Å off the site, and one O atom has moved 1.9 Å towards the defect's site. At a charge of +2, it has 2 O at 1.19 to 1.40 Å, where O had 2 S at 1.61 to 1.65 Å (of which 2 S are now 1.88 to 2.95 Å away), and lies 1.3 Å off the site, and one O atom has moved 1.9 Å off its site.", "Formation energy, not settled: 3.79 eV with the Fermi level in mid-gap (−0.51 eV at the valence-band top and −0.52 eV at the conduction-band bottom), under the conditions of growth that favour the defect most, with chemical potentials, counted from the elements at 0 K, of −0.80 eV for C and −1.68 eV for O, in equilibrium with elemental S, solid Bi₂(SO₄)₃ from the Materials Project and solid CO₂ from the Materials Project. Where the energy is below zero, the defect would form until it had moved the Fermi level.", "At a charge of +2 the defect can capture an electron from the conduction-band bottom, which frees 3.67 eV. Its luminescence isn't settled, since its levels aren't, so these numbers are only for information. The atoms then move, by 15.7 amu^½ Å in mass-weighted distance, and give 2.45 eV to phonons, so the emission peaks at 1.22 eV. Of that relaxation, 0.34 eV is the correction for the cell's size, mostly for the ions' polarisation beyond it. The motion and its forces are only those within the cell. By the forces that set off that motion, the phonons' mean energy is 48 meV, and so the Huang–Rhys factor is 51. That makes the band 0.81 eV wide at half its height in the cold, and 0.94 eV at 300 K. The two states' parabolas cross 0.15 eV up, which is the classical barrier to capture without light. Any error in HSE06's gap passes into these energies. This capture is at the level (+2/+1), 2.35 eV above the valence-band top and 3.67 eV below the conduction-band bottom. That isn't among the levels above, since the state at a charge of +1 misses being stable by 0.20 eV where it comes nearest. In that state, with one unpaired electron and 81% of the atoms' spin on one S, three O and one C, it has 1 O at 1.17 Å and 1 S at 1.81 Å, where O had 2 S at 1.61 to 1.65 Å (of which 1 S is now 1.97 Å away), and lies 0.3 Å off the site, and one O atom has moved 1.9 Å towards the defect's site.", "At a charge of +2 at least one starting structure didn't settle, or rearranged the whole cell, and is left out.", "The remaining notes are on the crystal's structure and ground state.", "The crystal's relaxation moved far from the starting structure.", "The crystal's strongest bonds, judged by their lengths, formed layers before its relaxation, and now form a three-dimensional network.", "The ground state's band edges weren't searched for again with spin–orbit coupling, so its gap with that may be too wide."]}, "run_times": {"this_property": ["Our DFT code, r²SCAN single point, 2 runs (58 atoms): 14 s (16 k-points) and 39 s (60 k-points) on 16 vCPUs (AMD EPYC).", "Our DFT code, r²SCAN single point with band energies, 2 runs (58 atoms, 16 k-points): 20 s (bands at 14 k-points) and 51 s (bands at 63 k-points) on 16 vCPUs (AMD EPYC).", "Our DFT code, HSE06 single point with band energies (58 atoms, 8 k-points, bands at 1 k-point): 5.6 min on 32 vCPUs (AMD EPYC).", "Our DFT code, r²SCAN single point with band energies (58 atoms, 32 k-points, bands at 4 k-points): 27 s on 16 vCPUs (AMD EPYC).", "Our DFT code, r²SCAN DFPT Γ-point phonons, permittivity and Born charges with their ground state (58 atoms, 16 k-points, further k-points of its own for the field's response): 5.2 min on 16 vCPUs (AMD EPYC).", "pydefect, finite-size charge corrections, 20 runs: 2 to 9 s each on 4 vCPUs, summing to 1.8 min.", "Its runs, timed or not, include those on the perfect crystal, and any on an element, but not those behind its hull of competing phases."]}}